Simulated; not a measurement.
{"formula": "La3Pt8Au", "space_group": "R3m", "property": "optical response and colour of a metal", "method": {"name": "r²SCAN", "program": "dft", "known_error": "In our tests on 21 metals, its reflectance near 633 nm missed the measured one by 4 percentage points in the median, but by 19 to 28 in copper, TiN and AuAl₂, and in an earlier test by 38 in VN."}, "notes": ["The spectrum is that of independent particles, without local fields or spin–orbit coupling. The free electrons' damping isn't calculated, but taken as 0.1 eV. The transitions between bands are smeared by 0.1 eV, and their lifetimes, which would smooth peaks and dips, are left out.", "A reflectance is a flat surface's at normal incidence, and the colour is that of its mirror reflection in daylight. They and ε are means over polarisations. The film is free-standing and has that mean ε, and the sunlight is AM1.5G. The sphere is far smaller than the wavelength, and a value for a range is a mean over photon energy. The dip is the lowest clear local minimum from 390 to 750 nm, and its place is only rough.", "r²SCAN misplaces the f levels of La, so the transitions from or to them are unreliable.", "The lowest plasmon is taken as the first energy at which ε₁ rises through zero with an ε₂ under 2, or under 5 if that zero is sharp."], "values": {"unscreened_plasma_energy_of_free_electrons_eV": 3.45, "least_unscreened_plasma_energy_over_polarisations_eV": 3.4, "polarisation_of_plasmon_and_onset": "none, as they are those of the mean ε", "lowest_plasmon_eV": null, "interband_onset_eV": null, "reflectance_percent": {"450 nm": 55, "550 nm": 52, "633 nm": 52, "650 nm": 53}, "permittivity_at_633_nm": {"ε1": 2.5, "ε2": 20}, "dip_in_reflectance": {"wavelength_nm": 600, "reflectance_percent": 50}, "interband_ε2": {"0.5 eV": 47, "0.75 eV": 36, "1 eV": 26, "1.25 eV": 29, "1.5 eV": 34, "2 eV": 19, "3 eV": 15, "5 eV": 9.6}, "colour_CIELAB": {"L*": 77, "a*": -1, "b*": -2, "C*": 2}, "sunlight_absorbed_by_an_opaque_piece_percent": 44, "daylight_through_a_10_nm_film_percent": 21, "width_of_hyperbolic_range_eV": 0.0, "absorption_of_a_small_sphere_in_water_um2_per_um3": {"400 to 700 nm": 13, "700 to 1350 nm": 4.3}, "mean_interband_ε2_from_800_to_2500_nm": 33}, "structure": {"cell": {"a": 5.468, "c": 26.918}, "sites": [["La", "3a", 0, 0, 0], ["La", "3a", 0, 0, 0.1302], ["La", "3a", 0, 0, 0.5191], ["Pt", "3a", 0, 0, 0.3197], ["Pt", "3a", 0, 0, 0.82], ["Pt", "9b", 0.1668, 0.8332, 0.4037], ["Pt", "9b", 0.1683, 0.8317, 0.9028], ["Au", "3a", 0, 0, 0.6387]], "relaxed_in": "r²SCAN", "starting_structure": "a calculated one from the Alexandria database"}, "ground_state": {"method": "r²SCAN", "program": "dft", "energy_above_hull_meV_per_atom": 0, "magnetic_order": "none"}, "notes_on_the_results": {"notes": ["The free electrons' plasma energy is 3.45 eV (3.5 across c and 3.4 along c). The mean ε₁ first rises through zero at 0.73 eV, but with an ε₂ of 39 that is too damped to count as a plasmon. The mean ε has no plasmon up to 24 eV.", "Up to 8 eV, the mean ε₂ of the transitions between bands has a local peak of 36 at 1.4 eV. It is already over 1 at 0.3 eV, the lowest energy that is looked at, so no onset is given.", "At 633 nm, depending on the polarisation, it reflects 51% across c and 54% along c, a contrast of 3 points.", "The absorption of a small sphere of it in water has no strong, clear peak between 0.5 and 5 eV, but rises to 53 μm² per μm³ by 5 eV. The sphere's plasmon needs ε₁ near −3.5 and a small ε₂.", "From 2.50 eV to 2.66 eV, ε₁ is negative for one polarisation and positive for another, and that is the widest of several such stretches. But to count as hyperbolic it has to be larger in size than ε₂ in both, and no such range is 0.05 eV wide. Within that stretch it comes nearest at 2.57 eV, where ε is 0.85 + 21i across c and −0.94 + 21i along c."]}, "run_times": {"this_property": ["r²SCAN single point with independent-particle optics (12 atoms, 256 k-points, 243 bands, k·p interpolation between the k-points): 3.8 min on 4 vCPUs (AMD EPYC)."]}}